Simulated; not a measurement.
{"formula": "HfCo2Si2", "space_group": "I4/mmm", "property": "vacancy", "of": {"defect": "Co vacancy", "charge": 0}, "method": {"name": "r²SCAN supercell, relaxed in a fixed cell", "program": "dft", "known_error": "In 25 pure metals the vacancy's energy was 0.3 eV from the measured one on average and up to 1.1 eV off; no alloy or metallic compound was checked, and of magnetic compounds only two oxides, whose O vacancies were 0.3 and 0.9 eV too high."}, "notes": ["It is in a supercell of 60 atoms that repeats every 9.5 Å.", "In the compound the chemical potential of Co is at most its element's, and wherever it is lower, the vacancy costs less by as much.", "The values leave out spin–orbit coupling."], "structure": {"cell": {"a": 3.7, "c": 9.545}, "sites": [["Hf", "2a", 0, 0, 0], ["Co", "4d", 0, 0.5, 0.25], ["Si", "4e", 0, 0, 0.3782]], "relaxed_in": "r²SCAN", "starting_structure": "a calculated one from the Materials Project"}, "values": {"formation_energy_with_its_atom_put_in_its_element_eV": 1.29, "the_same_with_no_atom_moved_eV": 1.89, "element_as": "ferromagnetic fcc Co (space group Fm-3m, lower in r²SCAN than its usual form)", "change_of_net_moment_muB": 0.0}, "ground_state": {"method": "r²SCAN", "program": "dft", "energy_above_hull_meV_per_atom": 0, "magnetic_order": "none"}, "notes_on_the_results": {"notes": ["Relaxing moves the nearest atoms: 4 Si by 0.22 Å inwards; 4 Co by 0.05 Å outwards.", "A learned potential (PET-OMat) gave DFT its first guess, and found no other low minimum by pushing the atoms around this vacancy."]}, "run_times": {"this_property": ["The learned potential PET-OMat, relaxations of a supercell with a vacancy (59 atoms, 1 defect position): 20 s on 16 vCPUs (Intel Xeon).", "r²SCAN relaxation in a fixed cell, 2 runs (3×3×3 k-mesh, 4 steps): 74 s (59 atoms) and 80 s (60 atoms) on 16 vCPUs (Intel Xeon).", "r²SCAN single point, 5 runs: from 40 s (59 atoms, 3×3×3 k-mesh) to 3.4 min (59 atoms, 3×3×3 k-mesh, spin-polarised) on 16 vCPUs (Intel Xeon), summing to 11 min.", "r²SCAN single point (5 atoms, 324 k-points): 9 s on 4 vCPUs (Intel Xeon).", "Together these used 3.7 vCPU-hours.", "Its runs, timed or not, include those on the perfect crystal, but not any shared ones behind its element's energy."]}}